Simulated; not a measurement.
{"formula": "Hf2NiRuSb2", "space_group": "I-42d", "property": "band gap", "method": {"name": "HSE06, without phonons or spin–orbit coupling, but for the values that name the coupling", "program": "dft", "known_error": "In our tests on eight compounds of Cr, Fe, Co or Ni without moments, HSE06's gap was always wider than the measured one, by 0.5 to 2.3 eV, about as much as it lay above plain r²SCAN's."}, "notes": ["In our tests on eight semiconductors of Ru or Ir, HSE06's gaps were 0.3 eV wider than measured on average, and r²SCAN's were the nearer in six.", "HSE06's band edges were sought on its k-mesh, at points where the ground state's bands lie at or near their edges, and where its own levels pointed to a narrower gap. So a place that symmetry doesn't fix is usually taken from those bands, and is only rough.", "The change that spin–orbit coupling makes to the gap is from HSE06 made self-consistent with it.", "Coordinates of k are in the reciprocal axes of the conventional cell."], "values": {"band_gap_eV": 0.76, "gap_type": "indirect", "valence_top_at": "Γ", "conduction_bottom_at": "near k = (0, 0, 0.78)", "least_direct_gap_eV": 1.1, "least_direct_gap_at": "Γ", "band_gap_with_spin_orbit_eV": 0.77, "least_direct_gap_with_spin_orbit_eV": 1.1}, "structure": {"cell": {"a": 6.184, "c": 12.343}, "sites": [["Hf", "8d", 0.2479, 0.25, 0.125], ["Ni", "4a", 0, 0, 0], ["Ru", "4b", 0, 0, 0.5], ["Sb", "8d", 0.7551, 0.25, 0.125]], "relaxed_in": "r²SCAN", "starting_structure": "a calculated one from the Open Quantum Materials Database"}, "ground_state": {"method": "r²SCAN", "program": "dft", "energy_above_hull_meV_per_atom": 0, "band_gap_eV": 0.58, "band_gap_with_spin_orbit_eV": 0.58, "magnetic_order": "none"}, "run_times": {"this_property": ["HSE06 single point with band energies, 2 runs (12 atoms): 25 s (16 k-points, bands at 1 k-point) and 86 s (75 k-points, bands at 6 k-points) on 16 vCPUs (AMD EPYC).", "HSE06+SOC single point with band energies (12 atoms, 16 k-points, bands at 1 k-point): 2.4 min on 32 vCPUs (AMD EPYC).", "Together these used 1.8 vCPU-hours."]}}